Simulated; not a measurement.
{"formula": "RbZnSb", "space_group": "P-6m2", "property": "refractive index and optical absorption", "method": {"name": "r²SCAN+rVV10 by independent particles, moved to HSE06's gap, without excitons, local fields, phonons or spin–orbit coupling", "program": "dft", "known_error": "In our tests on 54 crystals with direct gaps over 1.2 eV, it missed the refractive index measured below the gap by 3% on average, while Abbe numbers were about a quarter too high, and absorption near the edge was often only half the measured."}, "notes": ["If p, d or f levels of Sb form a band edge, spin–orbit coupling mixes them, which can shrink the spread between polarisations.", "The onsets share the error of HSE06's gap. In our tests on 150 semiconductors to which it gave 1 to 4 eV, HSE06 missed the measured gap by 0.3 eV on average, and was up to about 1 eV too narrow in ionic ones.", "The remaining notes are on the crystal's structure and ground state.", "Without spin–orbit coupling, a narrow gap in r²SCAN+rVV10 of a compound of Sb, Te, Hg or Tl can be too wide as well as too narrow.", "With spin–orbit coupling a gap in r²SCAN+rVV10 is usually too narrow, so it needn't be nearer the real one than the gap without."], "caution": "Some of these results are doubtful; see the notes after them.", "structure": {"cell": {"a": 4.519, "c": 5.588}, "sites": [["Rb", "1a", 0, 0, 0], ["Zn", "1d", "1/3", "2/3", 0.5], ["Sb", "1f", "2/3", "1/3", 0.5]], "relaxed_in": "r²SCAN+rVV10", "starting_structure": "a calculated one from the Alexandria database"}, "values": {"refractive_index_at_long_wavelengths": 2.9, "electronic_permittivity": 8.66, "refractive_index_at_589_nm": 3.23, "refractive_index_at_589_nm_by_polarisation": {"across c": 3.65, "along c": 2.4}, "birefringence_at_long_wavelengths": 1.035, "birefringence_at_589_nm": 1.252, "abbe_number": null, "onset_of_direct_absorption_at_1_per_μm_eV": 1.32, "onset_above_band_gap_eV": 0.13, "onset_of_direct_absorption_at_10_per_μm_eV": 1.65, "direct_absorption_at_589_nm_per_μm": 9.2, "efficiency_of_an_ideal_solar_cell_0.5_μm_thick_by_direct_absorption_percent": 28.8}, "ground_state": {"method": "r²SCAN+rVV10", "program": "dft", "energy_above_hull_meV_per_atom": 5, "magnetic_order": "none"}, "notes_on_the_results": {"notes": ["Every transition is moved up by 0.36 eV, which makes the least direct gap 1.30 eV, as in HSE06. The band gap in HSE06 is 1.19 eV, and without phonons nothing is absorbed between the two.", "The transition across r²SCAN+rVV10's least direct gap, at Γ, is allowed: its Kane energy 2|p|²/m is 10.68 eV, as a mean over polarisations (16 across c and 0.00 along c). That is summed over the 2 transitions within about 0.03 eV of the lowest.", "Some polarisation reaches 1 per μm at 1.31 eV, and at 2.45 eV all of them do, a spread of 1.14 eV. By axis, it is first reached at 1.31 eV across c and 2.45 eV along c.", "Up to 8 eV, the mean ε₂, smoothed by 0.1 eV, has 5 peaks, of which the lowest in energy and the most prominent are 4.2 at 1.7 eV, 9.8 at 2.6 eV, 15 at 3.4 eV and 12 at 4.0 eV.", "Light of 589 nm lies above the direct gap, so the index there is the real part of a complex one, which we haven't tested and which can change fast with the wavelength. The mean index rises by 0.3631 from 656 to 486 nm, for an Abbe number of 6.2, which doesn't count, since the crystal absorbs at or near those wavelengths.", "The mean indices, the absorption, its onsets and the efficiency are from n and k averaged over the three principal polarisations, whose permittivities are the eigenvalues of the complex tensor. The electronic permittivity is the mean of those eigenvalues in the static limit, and so needn't be the mean index squared. At 589 nm the three polarisations have indices of 2.40, 3.65 and 3.65, and coefficients 4πk/λ of 0.02, 14 and 14 per μm. Where the polarisations differ much, a real film or powder can be far from their mean, depending on its grains' size and orientation.", "Sunlight (AM1.5G) offers 40.6 mA/cm² above the band gap of 1.19 eV, of which a film 500 nm thick on a mirror, with no reflection at its front, absorbs 35.2 by direct transitions. With only the radiative loss of a perfect absorber with that gap, a film's efficiency would be 28.8%.", "Spin–orbit coupling, which is left out, narrows the least direct gap by 0.21 eV, and may move the onsets by as much. The absorption at 589 nm could then be much stronger.", "The remaining notes are on the crystal's structure and ground state.", "The crystal lies 5 meV per atom above another structure of this formula, one built by analogy with a form of KZnSb, in space group P6_3/mmc."]}, "run_times": {"this_property": ["HSE06 single point with band energies (3 atoms, 180 k-points, bands at 3 k-points): 15 s on 16 vCPUs (Intel Xeon).", "r²SCAN+rVV10 single point with independent-particle optics (3 atoms, 448 k-points, 36 bands, k·p interpolation between the k-points): 24 s on 4 vCPUs (Intel Xeon).", "r²SCAN+rVV10 single point with independent-particle optics (3 atoms, 448 k-points, 1 k-point for the optics, 6 empty bands): 12 s on 4 vCPUs (Intel Xeon).", "Together these used 6.4 vCPU-minutes."]}}